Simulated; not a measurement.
{"formula": "BaNpTcO6", "space_group": "P312", "property": "relaxed structure and formation energy", "method": {"name": "r²SCAN+U (U = 1 eV on Np)", "program": "dft", "known_error": "On 18 oxides and halides of Np and Pu in our tests, each left out of the fit of its elements' energies, it missed measured formation enthalpies by 0.04 eV per atom on average, but, partly against estimated enthalpies, it put some halides 0.05 to 0.27 too low."}, "notes": ["A learned potential took the relaxation's first steps, and DFT finished it. No distortion of lower symmetry was looked for, except any that an order of spins or orbitals brings, so the crystal may be unstable against one.", "The values with spin–orbit coupling rest on a further run, with no atom moved and the spins started along c. All the others leave it out.", "The hull is built from a list of measured and predicted phases of these elements, in the same method. Most of those were relaxed by a learned potential and then loosely by DFT, which in a few left the potential's cell as it was.", "The energies of the metals with a U, and of O₂, F₂ and Cl₂, each have a shift that is fitted to measured formation enthalpies.", "The density takes Tc's mass number as 98.", "The formation energy is relative to bcc Ba, Np's fitted energy, hcp Tc and O₂'s fitted energy.", "Our list of phases has no other structure of this formula, so none was compared.", "The moments on neptunium are the spins alone, without the orbital moment, which opposes the spin and is usually as large or larger. The real moments on neptunium, and their order, may be quite different, or they may vanish.", "Its gap is called direct or indirect in the zone of the magnetic cell, which is twice as large as the crystal's primitive cell and folds its bands.", "The formation energy isn't corrected for spin–orbit coupling.", "With spin–orbit coupling a gap in r²SCAN+U is usually too narrow, so it needn't be nearer the real one than the gap without.", "r²SCAN+U can choose the wrong magnetic order, or give one to a crystal that really has none."], "caution": "Some of these results are doubtful; see the notes after them.", "values": {"formation_energy_eV_per_atom": -2.685, "energy_above_hull_meV_per_atom": 104, "band_gap_eV": 1.28, "gap_is_direct": false, "least_direct_gap_eV": 1.33, "density_g_per_cm3": 6.37, "volume_Å3_per_atom": 16.46, "magnetic_order": "antiferromagnetic", "kind_of_order_is_decided_in_this_method": false, "net_moment_μB_per_formula_unit": 0.0, "band_gap_with_spin_orbit_eV": 1.11, "dimensions_of_bonding": 3, "is_polar": false, "nearest_neighbours_Å": {"Tc–O": 2.01, "Np–O": 2.08, "Ba–O": 2.69}, "neighbours": {"Ba": "6 O at 2.69 Å [BaO₆ octahedron, angles 81 to 100°]", "Np": "6 O at 2.08 Å [NpO₆ octahedron, angles 78 to 94°]", "Tc": "6 O at 2.01 Å [TcO₆ octahedron, angles 81 to 94°]", "O": "1 Tc at 2.01 Å, 1 Np at 2.08 Å and 1 Ba at 2.69 Å"}, "shortest_distances_of_other_pairs_Å": {"Np–Tc": 3.14}, "lowest_mixture_of_other_formulas": [{"formula": "BaTcO4", "space_group": "I4_1/a", "share_of_atoms": 0.667, "formation_energy_eV_per_atom": -2.353, "structure_is_from": "OQMD"}, {"formula": "NpO2", "space_group": "Fm-3m", "share_of_atoms": 0.333, "formation_energy_eV_per_atom": -3.662, "structure_is_from": "the Materials Project"}], "energy_above_that_mixture_meV_per_atom": 104}, "structure": {"cell": {"a": 5.443, "c": 5.774}, "sites": [["Ba", "1a", 0, 0, 0], ["Np", "1d", "1/3", "2/3", 0.5], ["Tc", "1f", "2/3", "1/3", 0.5], ["O", "6l", 0.3759, 0.0101, 0.3087]], "relaxed_in": "r²SCAN+U (U = 1 eV on Np)", "before_relaxation": {"source": "a calculated one from the Alexandria database", "space_group": "P312", "cell": {"a": 5.489, "c": 5.834}, "sites": [["Ba", "1a", 0, 0, 0], ["Np", "1d", "1/3", "2/3", 0.5], ["Tc", "1f", "2/3", "1/3", 0.5], ["O", "6l", 0.378, 0.0104, 0.3083]]}}, "notes_on_the_results": {"notes": ["Through its 6 O, Ba shares corners with 6 Np and 6 Tc. Through its 6 O, Np shares edges with 3 Tc, and corners with 6 Ba. Through its 6 O, Tc shares edges with 3 Np, and corners with 6 Ba.", "Technetium and neptunium have no stable isotopes, so this crystal is radioactive.", "The magnetic order is undecided, since the lowest states are too close to rank with confidence.", "The gap depends on the order: in r²SCAN+U and on the same k-points, another state, with a net moment of 4.0 μB per formula unit, has a gap that is 0.07 eV narrower.", "Occupations of the f shells' natural orbitals, out of 1 for each spin, with U = 1 eV on Np: Np, majority 1.00, 0.43 × 2, 0.37, 0.15, 0.14 × 2 and minority 0.27, 0.21 × 2, 0.11, 0.10 × 2, 0.01. These 5f orbitals are found without spin–orbit coupling, which would mix them, so the real states are combinations of them.", "The electrons with a U may settle in several states, and this is the lowest that a search found in this cell.", "The crystal has moments on Tc, which has no U, and in our tests on such compounds the gap in r²SCAN+U was typically a third of HSE06's."]}, "run_times": {"relaxation_and_ground_state": ["The learned potential PET-OMat, first guess at the structure, which DFT may not use (9 atoms): 8 s on 4 vCPUs (AMD EPYC).", "r²SCAN+U single point, 15 runs: from 8 s (9 atoms, 4×4×4 k-mesh, light settings) to 46 s (9 atoms, 392 k-points, spin-polarised) on 4 vCPUs, summing to 6.2 min.", "r²SCAN+U single point, 3 runs (spin-polarised): from 18 s (9 atoms, 81 k-points) to 35 s (36 atoms, 16 k-points, light settings) on 16 vCPUs (Intel Xeon), summing to 73 s.", "r²SCAN+U search for the lowest filling of the orbitals, 2 runs (spin-polarised, light settings): 10 s (18 atoms, 12 k-points) and 74 s (9 atoms, 3×3×3 k-mesh) on 4 vCPUs (Intel Xeon).", "r²SCAN+U relaxation (9 atoms, 81 k-points, spin-polarised, 5 steps): 67 s on 4 vCPUs (Intel Xeon).", "r²SCAN+U single point with band energies, 2 runs (18 atoms, 196 k-points, spin-polarised): 22 s (bands at 10 k-points) and 51 s (bands at 36 k-points) on 16 vCPUs (Intel Xeon).", "r²SCAN+U single point with band energies (18 atoms, 32 k-points, bands at 9 k-points, spin-polarised): 54 s on 4 vCPUs (Intel Xeon).", "r²SCAN+U+SOC single point with band energies, 2 runs (18 atoms, 32 k-points): 1.8 min (bands at 9 k-points) and 8.7 min (with a search for the band edges over many further k-points) on 16 vCPUs (Intel Xeon).", "Together these used 4.1 vCPU-hours."]}}